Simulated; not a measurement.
{"layers_of": "MoCp", "formula": "MoC5H5", "series": "Only the coverage changes.", "abbreviations": {"Cp": "cyclopentadienyl, C5H5"}, "face": "tetragonal MoSi₂(112)", "about": "Part of a network of reactions for the thermal atomic layer deposition of MoSi2 on itself. The slab was cut from the crystal at rev-vdW-DF2's lattice (a = 3.215, c = 7.867 Å), and is 8.3 Å thick, with its lowest 57% of atoms held and Si outermost. In rev-vdW-DF2 it had the lowest surface energy of 19 endings of 9 low-index faces that aren't polar, each in its smallest cell, at chemical potentials midway between those of the film's equilibria with its two neighbouring solids. In rev-vdW-DF2's tests of this slab with Cl, CO and an adatom, a finer k-mesh than the energies' moved an energy of adsorption by up to 0.02 eV (1.8%), a wider cell (where the site was the same) by 0.03 eV (2.3%), and more held layers by 0.09 eV (7.4%), where the percentages are of those energies' mean size. Its outer atoms shift off their symmetric places, in patterns that lie within 0.02 eV a cell of one another. The film is taken to be this form of the crystal, though it may grow in another, or be amorphous.", "method": "Plane-wave PAW DFT in our DFT code. rev-vdW-DF2 made the structures and vibrations, from starts that learned potentials proposed, and r²SCAN+rVV10, optB88-vdW and RPBE are single points on those structures. optB88-vdW is close kin to rev-vdW-DF2, so their agreement shows little. RPBE has no dispersion, so it binds large fragments too weakly, to the slab and to each other. A star marks what is adsorbed. Energies are electronic, with no zero-point energy unless they say so. PET-MAD ran with D3 dispersion. The slab is Mo32Si80, with its lowest 64 atoms held, in a cell of 1.65 nm² by 27.5 Å, with a dipole correction. Its k-mesh is 2×2 shifted for structures and 2×2 shifted for energies, which are extrapolated from a Gaussian smearing of 0.2 eV. Each energy had a search for lower electronic states. rev-vdW-DF2's also tested for a magnet, and the other methods have spin only where it found one. Each layer is the lowest that was found with every copy whole and touching the slab, and with no atom of the slab over about 1.8 Å from its site. It has to repeat with the cell, so an order that doesn't fit is missed. Copies may not come within bonding distance, of about 1.25 single bonds, except by metal, Si or B atoms, or as bare P. Nothing here tests a layer against breaking up, or against a compound of the film. The cell holds only a few copies, and some counts can't pack evenly in it. So where the binding jumps, and by how much, depends on the cell as well as on the ligand. ", "known_errors": ["Against 9 binding energies of H, O and small molecules on Ru, Rh and Ir, derived from measurements, the mean absolute error was 0.33 eV (29% of the mean size) in rev-vdW-DF2, 0.49 (43%) in r²SCAN+rVV10, 0.33 (29%) in optB88-vdW and 0.29 (25%) in RPBE. In rev-vdW-DF2, all of them were too strong. RPBE's error is mostly that of NH₃ and two alkanes, which it binds too weakly or not at all. In rev-vdW-DF2, 7 differences between them of over 0.2 eV (0.61 on average) were 25% off, and 100% had the right sign. So rev-vdW-DF2 missed our pass mark (0.2 eV and 25%, with differences under 50% off and 85% right in sign). Trends between faces are barely tested. No measured case had a halogen, a precursor or a large ligand, or was on Mo or a compound.", "Against the 7 densest layers seen in vacuum on Ru and Rh, the mean absolute error was 0.10 of a layer (17% of the mean size) in rev-vdW-DF2, 0.14 (23%) in r²SCAN+rVV10, 0.10 (17%) in optB88-vdW and 0.08 (14%) in RPBE. Ours end where one more molecule binds by under 30 kT, partly at assumed temperatures, and Cl's and Br's were 56% and 31% too dense in rev-vdW-DF2, though slow sticking may limit the measured ones. Against 2 measured falls of binding with coverage on Ru, the mean absolute error was 0.18 eV (41% of the mean size) in rev-vdW-DF2, 0.15 (34%) in r²SCAN+rVV10, 0.18 (40%) in optB88-vdW and 0.07 (16%) in RPBE. So rev-vdW-DF2 met our pass mark (20% in the layers, and 0.2 eV and 50% in the falls). No measured case was of a large ligand, or on Mo or a compound.", "For 42 random fragments and faces, a search twice as long from another seed differed by 0.010 eV a copy on average over 216 counts (4% of their mean change with coverage), and 0.24 at worst, where no atom of the slab had moved by over 0.8 Å. Where one had, it was 0.037 eV a copy on average over 69 counts (11% of their mean change with coverage), and 0.23 at worst.", "In 54 random cases with no spin in the narrower cells, VASP's r²SCAN+rVV10 gave the changes in a copy's mean energy with coverage within 0.011 eV of this program's on average (2.4% of their mean size), and 0.05 eV at worst."], "search": "At each count the learned potential PET-MAD began 80 to 96 relaxations, of ordered and random arrangements and of changes to the lowest. Another learned potential also ranked the lowest, with short anneals. DFT relaxed up to 4 of each count, and a lower one may exist.", "reaction": "Mo(solid) + 5 CH4(g) → Mo(Cp)* + 7.5 H2(g)", "how_to_read": "A further copy's energy is the mean for those added since the row before. Structures have z from the clean slab's highest atom, and leave out H. Distances between copies leave out H.", "clean_face_in_rev-vdW-DF2": {"sides_Å": [[12.86, 0.0], [-0.01, 12.86]], "repeats_of_its_smallest_cell": 8, "work_function_eV": 4.59, "highest_atoms_Å": "Si 1.64 1.62 -1.59; Si 8.07 1.62 -1.59; Si 4.85 4.84 -1.59; Si 1.64 8.05 -1.60; Si 11.28 4.84 -1.60; Si 8.06 8.05 -1.60; Si 4.85 11.27 -1.59; Si 11.28 11.26 -1.59; Mo 12.04 2.40 -1.16; Mo 5.62 2.40 -1.16; Mo 2.40 5.62 -1.16; Mo 12.04 8.83 -1.16; Mo 8.83 5.62 -1.16; Mo 5.61 8.83 -1.16; Mo 2.39 12.04 -1.16; Mo 8.82 12.04 -1.16; Si 0.05 -0.01 -0.47; Si 6.48 -0.01 -0.47; Si 3.26 3.20 -0.47; Si 0.05 6.42 -0.47; Si 9.69 3.20 -0.47; Si 6.47 6.42 -0.47; Si 3.26 9.63 -0.47; Si 9.69 9.63 -0.47; Si 0.89 3.84 0.00; Si 7.32 3.83 0.00; Si 4.10 7.05 0.00; Si 0.89 10.26 0.00; Si 10.53 7.04 0.00; Si 7.31 10.26 0.00; Si 4.11 0.62 0.00; Si 10.53 0.62 0.00"}, "layers": [{"copies": 1, "per_nm²": 0.6, "each_further_copy_eV": {"rev-vdW-DF2": 3.4, "r²SCAN+rVV10": 3.87, "optB88-vdW": 3.46, "RPBE": 4.6, "range": "1.20 eV, 31% of their mean size (0.47 eV without RPBE)", "signs": "agree"}, "in_rev-vdW-DF2": {"copies_by_their_bonds": {"Mo to 2 Mo and 5 Si": 1}, "bonds_to_the_slab_Å": {"Mo–Mo": "3.27 to 3.28", "Mo–Si": "2.53 to 2.61"}, "mean_bader_charge_e": 0.25, "work_function_eV": 4.11, "largest_move_of_a_slab_atom_Å": 0.25, "structure_Å": "Mo 1.69 8.10 0.84; C 1.39 6.89 2.81; C 0.44 7.96 2.79; C 1.16 9.20 2.83; C 2.56 8.89 2.85; C 2.70 7.47 2.85"}}, {"copies": 2, "per_nm²": 1.2, "each_further_copy_eV": {"rev-vdW-DF2": 3.26, "r²SCAN+rVV10": 3.74, "optB88-vdW": 3.31, "RPBE": 4.49, "range": "1.23 eV, 33% of their mean size (0.48 eV without RPBE)", "signs": "agree"}, "mean_of_all_copies_eV": {"rev-vdW-DF2": 3.33, "r²SCAN+rVV10": 3.8, "optB88-vdW": 3.39, "RPBE": 4.54}, "in_rev-vdW-DF2": {"copies_by_their_bonds": {"Mo to 2 Mo and 5 Si": 2}, "bonds_to_the_slab_Å": {"Mo–Mo": "3.27 to 3.28", "Mo–Si": "2.53 to 2.60"}, "to_the_nearest_other_copy_Å": "6.78", "mean_bader_charge_e": 0.22, "work_function_eV": 3.8, "largest_move_of_a_slab_atom_Å": 0.33, "structure_Å": "Mo 8.11 1.68 0.84; C 9.19 1.13 2.83; C 7.93 0.45 2.80; C 6.90 1.44 2.80; C 7.51 2.73 2.84; C 8.93 2.54 2.84; Mo 1.68 8.11 0.84; C 2.72 7.52 2.84; C 1.43 6.90 2.80; C 0.44 7.93 2.80; C 1.12 9.19 2.83; C 2.53 8.94 2.84"}}, {"copies": 3, "per_nm²": 1.8, "each_further_copy_eV": {"rev-vdW-DF2": 3.52, "r²SCAN+rVV10": 4.0, "optB88-vdW": 3.52, "RPBE": 4.91, "range": "1.39 eV, 35% of their mean size (0.48 eV without RPBE)", "signs": "agree"}, "mean_of_all_copies_eV": {"rev-vdW-DF2": 3.39, "r²SCAN+rVV10": 3.87, "optB88-vdW": 3.43, "RPBE": 4.67}, "in_rev-vdW-DF2": {"copies_by_their_bonds": {"Mo to 2 Mo and 5 Si": 3}, "bonds_to_the_slab_Å": {"Mo–Mo": "3.27 to 3.28", "Mo–Si": "2.52 to 2.62"}, "to_the_nearest_other_copy_Å": "4.18 to 4.23", "mean_bader_charge_e": 0.17, "work_function_eV": 3.72, "largest_move_of_a_slab_atom_Å": 0.48, "structure_Å": "Mo 8.11 1.68 0.84; C 8.09 0.42 2.79; C 6.94 1.26 2.81; C 7.39 2.62 2.85; C 8.82 2.62 2.86; C 9.26 1.26 2.83; Mo 1.67 8.11 0.84; C 1.15 6.98 2.81; C 0.42 8.20 2.79; C 1.35 9.29 2.84; C 2.67 8.73 2.86; C 2.54 7.30 2.85; Mo 8.08 8.09 0.84; C 7.44 9.10 2.85; C 8.86 8.94 2.88; C 9.15 7.54 2.85; C 7.90 6.83 2.79; C 6.85 7.80 2.79"}}, {"copies": 4, "per_nm²": 2.4, "each_further_copy_eV": {"rev-vdW-DF2": 3.51, "r²SCAN+rVV10": 4.06, "optB88-vdW": 3.51, "RPBE": 4.89, "range": "1.38 eV, 35% of their mean size (0.55 eV without RPBE)", "signs": "agree"}, "mean_of_all_copies_eV": {"rev-vdW-DF2": 3.42, "r²SCAN+rVV10": 3.92, "optB88-vdW": 3.45, "RPBE": 4.72}, "in_rev-vdW-DF2": {"copies_by_their_bonds": {"Mo to 2 Mo and 5 Si": 4}, "bonds_to_the_slab_Å": {"Mo–Mo": "3.25 to 3.28", "Mo–Si": "2.53 to 2.62"}, "to_the_nearest_other_copy_Å": "4.11", "mean_bader_charge_e": 0.15, "work_function_eV": 3.7, "largest_move_of_a_slab_atom_Å": 0.23, "structure_Å": "Mo 11.31 4.88 0.83; C 11.16 3.59 2.76; C 10.08 4.54 2.78; C 10.64 5.85 2.86; C 12.07 5.72 2.88; C 12.38 4.32 2.84; Mo 4.86 4.90 0.83; C 5.86 5.37 2.89; C 5.58 3.97 2.86; C 4.16 3.80 2.78; C 3.57 5.10 2.76; C 4.62 6.07 2.83; Mo 4.85 11.31 0.83; C 5.41 10.22 2.82; C 3.99 10.29 2.77; C 3.62 11.67 2.78; C 4.82 12.45 2.87; C 5.93 11.56 2.89; Mo 11.31 11.30 0.83; C 10.13 10.83 2.78; C 10.55 12.19 2.86; C 11.98 12.21 2.88; C 12.44 10.86 2.83; C 11.30 10.00 2.76"}}, {"copies": 5, "per_nm²": 3.0, "each_further_copy_eV": {"rev-vdW-DF2": 4.66, "r²SCAN+rVV10": 5.1, "optB88-vdW": 4.67, "RPBE": 7.24, "range": "2.58 eV, 48% of their mean size (0.44 eV without RPBE)", "signs": "agree"}, "mean_of_all_copies_eV": {"rev-vdW-DF2": 3.67, "r²SCAN+rVV10": 4.15, "optB88-vdW": 3.69, "RPBE": 5.23}, "in_rev-vdW-DF2": {"copies_by_their_bonds": {"Mo to 2 Mo and 5 Si": 5}, "bonds_to_the_slab_Å": {"Mo–Mo": "3.19 to 3.45", "Mo–Si": "2.48 to 2.70"}, "to_the_nearest_other_copy_Å": "3.11 to 3.28", "mean_bader_charge_e": 0.12, "work_function_eV": 3.72, "largest_move_of_a_slab_atom_Å": 0.34, "structure_Å": "Mo 4.79 11.39 0.86; C 3.44 10.93 2.69; C 4.76 10.46 2.99; C 5.62 11.59 3.03; C 4.84 12.75 2.77; C 3.49 12.34 2.58; Mo 4.77 4.75 0.87; C 3.83 3.28 2.43; C 5.20 3.45 2.75; C 5.40 4.81 3.13; C 4.16 5.49 3.00; C 3.19 4.54 2.55; Mo 8.16 8.05 0.85; C 9.09 8.74 2.90; C 9.36 7.35 2.73; C 8.12 6.66 2.67; C 7.07 7.62 2.84; C 7.68 8.90 2.98; Mo 1.44 8.08 0.91; C 0.05 7.03 2.52; C -0.36 8.39 2.37; C 0.69 9.23 2.85; C 1.76 8.39 3.27; C 1.35 7.04 3.09; Mo 8.33 1.66 0.89; C 8.87 0.43 2.81; C 7.86 1.34 3.22; C 8.37 2.67 3.05; C 9.70 2.58 2.56; C 10.03 1.20 2.43"}}, {"copies": 6, "per_nm²": 3.6, "each_further_copy_eV": {"rev-vdW-DF2": 5.18, "r²SCAN+rVV10": 5.73, "optB88-vdW": 5.19, "RPBE": 7.37, "range": "2.19 eV, 37% of their mean size (0.55 eV without RPBE)", "signs": "agree"}, "mean_of_all_copies_eV": {"rev-vdW-DF2": 3.92, "r²SCAN+rVV10": 4.42, "optB88-vdW": 3.94, "RPBE": 5.59}, "in_rev-vdW-DF2": {"copies_by_their_bonds": {"Mo to 2 Mo and 5 Si": 6}, "bonds_to_the_slab_Å": {"Mo–Mo": "3.17 to 3.37", "Mo–Si": "2.48 to 2.75"}, "to_the_nearest_other_copy_Å": "2.94 to 3.07", "mean_bader_charge_e": 0.11, "work_function_eV": 3.7, "largest_move_of_a_slab_atom_Å": 0.31, "structure_Å": "Mo 1.42 1.61 0.89; C -0.11 0.61 2.39; C -0.38 2.01 2.29; C 0.71 2.71 2.89; C 1.63 1.74 3.36; C 1.13 0.45 3.05; Mo 4.84 11.28 0.89; C 4.07 9.93 2.58; C 5.33 10.34 3.04; C 5.32 11.74 3.22; C 4.04 12.22 2.88; C 3.25 11.10 2.48; Mo 4.81 4.87 0.89; C 3.77 3.72 2.58; C 5.09 3.86 3.03; C 5.36 5.24 3.20; C 4.18 5.96 2.86; C 3.19 5.01 2.48; Mo 8.26 8.04 0.85; C 9.46 8.62 2.82; C 9.53 7.20 2.65; C 8.20 6.69 2.70; C 7.31 7.80 2.92; C 8.11 8.98 2.99; Mo 1.43 8.12 0.89; C 0.16 7.00 2.55; C -0.44 8.25 2.21; C 0.39 9.30 2.69; C 1.50 8.70 3.34; C 1.36 7.30 3.25; Mo 8.23 1.65 0.83; C 8.14 0.36 2.72; C 7.18 1.42 2.85; C 7.91 2.65 2.92; C 9.30 2.35 2.83; C 9.44 0.93 2.73"}}, {"copies": 7, "per_nm²": 4.2, "each_further_copy_eV": {"rev-vdW-DF2": 7.1, "r²SCAN+rVV10": 7.81, "optB88-vdW": 6.86, "RPBE": 8.65, "range": "1.79 eV, 24% of their mean size (0.95 eV without RPBE)", "signs": "agree"}, "mean_of_all_copies_eV": {"rev-vdW-DF2": 4.38, "r²SCAN+rVV10": 4.9, "optB88-vdW": 4.36, "RPBE": 6.02}, "in_rev-vdW-DF2": {"copies_by_their_bonds": {"Mo to 2 Mo and 5 Si": 7}, "bonds_to_the_slab_Å": {"Mo–Mo": "3.16 to 3.44", "Mo–Si": "2.48 to 2.73"}, "to_the_nearest_other_copy_Å": "3.00 to 3.23", "contacts_of_bonding_length_between_copies": {"H–Mo": 1}, "mean_bader_charge_e": 0.07, "work_function_eV": 4.17, "largest_move_of_a_slab_atom_Å": 0.33, "structure_Å": "Mo 4.65 11.41 0.90; C 4.99 11.05 3.27; C 3.88 10.31 2.79; C 2.89 11.25 2.38; C 3.40 12.56 2.58; C 4.70 12.43 3.12; Mo 11.39 -1.53 0.79; C 11.55 -1.50 4.11; C 11.72 -0.46 5.00; C 12.54 0.55 4.39; C 12.88 0.13 3.12; C 12.23 -1.16 2.86; Mo 11.30 4.86 0.77; C 10.55 4.59 3.17; C 11.61 3.71 2.75; C 12.69 3.89 3.67; C 12.31 4.82 4.64; C 11.00 5.26 4.33; Mo 4.84 4.76 0.90; C 5.97 4.05 2.81; C 5.00 3.05 2.43; C 3.70 3.60 2.64; C 3.87 4.91 3.13; C 5.25 5.20 3.22; Mo 8.24 1.49 0.91; C 8.77 1.99 3.19; C 9.72 1.04 2.74; C 9.01 -0.16 2.44; C 7.64 0.06 2.69; C 7.49 1.38 3.17; Mo 1.45 8.01 0.83; C 0.02 6.92 2.32; C -0.05 8.30 2.64; C 1.23 8.70 3.11; C 2.10 7.57 3.04; C 1.34 6.47 2.53; Mo 8.12 8.14 0.85; C 7.90 7.03 2.85; C 9.22 7.56 2.83; C 9.12 8.98 2.79; C 7.74 9.33 2.81; C 6.97 8.12 2.83"}}, {"copies": 8, "per_nm²": 4.8, "each_further_copy_eV": {"rev-vdW-DF2": 8.96, "r²SCAN+rVV10": 9.59, "optB88-vdW": 9.02, "RPBE": 11.52, "range": "2.56 eV, 26% of their mean size (0.63 eV without RPBE)", "signs": "agree"}, "mean_of_all_copies_eV": {"rev-vdW-DF2": 4.95, "r²SCAN+rVV10": 5.49, "optB88-vdW": 4.94, "RPBE": 6.71}, "in_rev-vdW-DF2": {"copies_by_their_bonds": {"Mo to 2 Mo and 5 Si": 6, "C to 1 Si; Mo to 1 Mo and 5 Si": 1, "Mo to 1 Mo and 2 Si": 1}, "bonds_to_the_slab_Å": {"C–Si": "2.40", "Mo–Mo": "3.10 to 3.36", "Mo–Si": "2.41 to 2.78"}, "to_the_nearest_other_copy_Å": "2.39 to 3.11", "contacts_of_bonding_length_between_copies": {"C–Mo": 1, "H–Mo": 3, "Mo–Mo": 1}, "mean_bader_charge_e": 0.03, "work_function_eV": 4.03, "largest_move_of_a_slab_atom_Å": 0.4, "structure_Å": "Mo 11.26 11.30 0.80; C 11.16 10.47 3.17; C 9.92 11.06 2.76; C 9.71 12.20 3.60; C 10.78 12.31 4.50; C 11.68 11.26 4.23; Mo 4.99 11.46 0.85; C 5.31 10.90 3.16; C 4.28 11.86 3.08; C 4.83 13.06 2.52; C 6.19 12.82 2.25; C 6.50 11.49 2.63; Mo 4.72 4.82 0.83; C 4.70 3.10 4.19; C 4.15 3.57 2.97; C 3.98 4.99 3.09; C 4.46 5.36 4.39; C 4.87 4.20 5.05; Mo 11.45 5.07 0.99; C 11.26 5.83 3.23; C 11.80 6.88 2.44; C 13.11 6.51 1.97; C 13.29 5.14 2.41; C 12.17 4.75 3.20; Mo 1.63 8.09 0.84; C 1.99 7.58 4.40; C 0.91 8.46 4.27; C 1.20 9.38 3.23; C 2.51 9.09 2.74; C 2.96 7.94 3.45; Mo 8.88 4.17 1.66; C 8.60 2.04 2.33; C 7.42 2.74 2.72; C 7.79 3.69 3.70; C 9.19 3.56 3.94; C 9.69 2.53 3.11; Mo 7.99 7.98 0.88; C 8.75 7.91 3.11; C 8.27 6.62 2.73; C 6.87 6.71 2.49; C 6.49 8.06 2.67; C 7.64 8.78 3.12; Mo 1.52 1.53 0.82; C 0.03 0.48 2.22; C 0.00 1.89 2.47; C 1.24 2.24 3.07; C 2.03 1.07 3.16; C 1.30 -0.01 2.61"}}], "denser_layers": "The search stopped once further copies bound over 3.5 eV more weakly than a lone one on PET-MAD. Beyond 6 in the cell further copies bind over 3.5 eV more weakly than a lone one in rev-vdW-DF2, so those rows are forced packings. A real layer may saturate well before that.", "whether_the_methods_agree_on_further_copies": {"margin_eV": 0.05, "on_each_member's_sign": {"agree": 8, "disagree": 0}, "on_each_pair's_order": {"agree": 26, "disagree": 0, "too_close_to_tell": 2}}, "run_times": ["a search for a fragment's layers with the learned potential PET-MAD (200 atoms): 5,725 s on 16 vCPUs (AMD EPYC).", "anneals by molecular dynamics, and relaxations with a learned potential, and not DFT, 8 runs (123 to 200 atoms): 89 to 143 s each on one shared H100.", "relaxations with a learned potential, and not DFT, 8 runs (123 to 200 atoms): 2 to 3 s each on one shared H100.", "rev-vdW-DF2 relaxation of a slab in our DFT code, 32 runs (112 to 200 atoms): 64 to 987 s each on 16 vCPUs (AMD EPYC, Intel Xeon).", "rev-vdW-DF2 single point on a slab in our DFT code, with a search for lower electronic states, 10 runs (112 to 200 atoms): 41 to 443 s each on 16 vCPUs (AMD EPYC).", "r²SCAN+rVV10 single point on a slab in our DFT code, with a search for lower electronic states, 9 runs (112 to 200 atoms): 120 to 246 s each on 16 vCPUs (AMD EPYC).", "optB88-vdW single point on a slab in our DFT code, with a search for lower electronic states, 9 runs (112 to 200 atoms): 40 to 83 s each on 16 vCPUs (AMD EPYC).", "RPBE single point on a slab in our DFT code, with a search for lower electronic states, 9 runs (112 to 200 atoms): 36 to 60 s each on 16 vCPUs (AMD EPYC)."]}